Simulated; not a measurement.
{"formula": "LaN", "space_group": "Fm-3m", "property": "relaxed structure and ground state", "method": {"name": "PBE0", "program": "dft", "in_general": "The crystal is relaxed with density functional theory in a plane-wave PAW code, using PBE0, a hybrid functional with a quarter of exact exchange, with spin. DFT starts from a learned potential's guess (PET-MAD or PET-OMat) where that lies near the starting structure, and from the starting structure too where the guess goes far. A few collinear magnetic orders are tried wherever a moment survives, and the relaxation keeps the starting symmetry unless such an order lowers it. All this is at 0 K, for perfectly ordered crystals, without zero-point energy, spin–orbit coupling, a Hubbard U or long-range dispersion forces. Here r²SCAN relaxes each crystal first and searches its magnetic orders. PBE0 then relaxes it again on a coarser k-mesh, and its energy is corrected to the usual mesh by the change that r²SCAN shows between the two. In HSE06, where we tested it, that leaves an error of about 2 meV per atom in an insulator, and up to 20 in a metal. Where both functionals give a crystal no moments and a gap of over 0.15 eV, and r²SCAN shows that the coarser mesh displaces its structure, that is corrected in the same way."}, "structure": {"cell": {"a": 5.29}, "sites": [["La", "4a", 0, 0, 0], ["N", "4b", 0.5, 0.5, 0.5]], "relaxed_in": "PBE0", "starting_structure": "a measured one from the Crystallography Open Database", "before_relaxation": {"space_group": "Fm-3m", "cell": {"a": 5.29}, "sites": [["La", "4a", 0, 0, 0], ["N", "4b", 0.5, 0.5, 0.5]]}}, "values": {"volume_Å3_per_atom": 18.51, "density_g_per_cm3": 6.86, "formation_energy_eV_per_atom": -1.398, "band_gap_eV": 1.42, "least_direct_gap_eV": 1.42, "magnetic_order": "none"}, "measured": ["Measured at an unlisted temperature: a = 5.290 Å (Monatshefte für Chemie 111, 1185, 1980; COD 1537959). The relaxed volume is the same."], "notes_on_the_results": {"notes": ["Relaxed LaN: space group Fm-3m, 2 atoms in the primitive cell, 18.51 Å³ per atom, 6.86 g/cm³", "Neighbours: La has 6 N at 2.65 Å and 12 La at 3.74 Å [LaN₆ octahedron]. N has 6 La at 2.65 Å.", "Formation energy: −1.398 eV per atom, from double hcp La (space group P6_3/mmc) and N₂ molecules.", "Magnetism: no moments.", "r²SCAN had relaxed the crystal to 18.66 Å³ per atom.", "Band gap (PBE0): 1.42 eV, direct, at X. On this structure r²SCAN's gap is 0.16 eV, and direct."]}, "run_times": {"this_calculation": ["r²SCAN single point, 7 runs (2 atoms): from 2 s (1,024 k-points) to 4 s (6×6×6 k-mesh) on 4 vCPUs (AMD EPYC), summing to 20 s.", "r²SCAN relaxation (2 atoms, 14×14×14 k-mesh, 5 steps): 4 s on 4 vCPUs (AMD EPYC).", "PBE0 relaxation (2 atoms, 6×6×6 k-mesh, 4 steps): 6 s on 16 vCPUs (AMD EPYC).", "r²SCAN single point with band energies, 2 runs (2 atoms, 9×9×9 k-mesh): 2 s (bands at 3 k-points) and 3 s (bands at 108 k-points) on 4 vCPUs (AMD EPYC).", "PBE0 single point (2 atoms, 7×7×7 k-mesh): 3 s on 16 vCPUs (AMD EPYC).", "PBE0 single point with band energies (2 atoms, 7×7×7 k-mesh, bands at 1 k-point): 4 s on 16 vCPUs (AMD EPYC).", "Together these used 5.4 vCPU-minutes."]}}